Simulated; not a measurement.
{"formula": "AuCrO4", "space_group": "P2_1/m", "property": "orbital make-up of the electronic states", "method": {"name": "r²SCAN+U (U = 1 eV on Cr), with Löwdin's projections of the states", "program": "our DFT code", "known_error": "In our tests on eleven compounds of Cr to Ni, VASP's U, which acts on other orbitals than our DFT code's, gave the d states 1 to 9 points more of the valence edge, in one made the lowest empty state another band's, and moved the d states' centre up by up to 0.4 eV and the anion's p down by up to 0.6 in the five where those were compared, while another choice of orbitals often changes a share by 10 to 60% of itself."}, "notes": ["Our DFT code projects the states on free atoms' orbitals, made orthogonal by Löwdin's method, and our own script averages over energy, so counts and shares are approximate.", "A shell's centre is the mean energy of the middle 80% of its filled states, over all its element's atoms, and its marks are the means around their 10% and 90% points. Its count includes its share of the bonds, so a formally empty shell has one too.", "What a shell has below the lowest energy that is counted, as in the 2s bands of N, O and F, is left out, so its count can be short.", "Energies are from the valence-band top, and states are counted down to −12 eV. A shell may have gaps between its marks, so its centre is a mean and needn't be a level. Weight in a distant band can pull a mark far out, and the centre too.", "The U lowers the filled states of the shell that it acts on and raises the empty ones, so these figures depend on its size.", "The shares of the highest filled and the lowest empty state are means over any states that are degenerate with them. Those within 0.3 eV can differ, since a flatter band nearby can outweigh that state.", "The rest of the states lies in shells that aren't named, such as most elements' outer s, or in no orbital, as between the atoms. Most metals' empty p shells aren't projected on, so their neighbours' counts and shares take in part of that weight.", "These states are calculated without spin–orbit coupling, which would split Au 5d.", "The remaining notes are on the crystal's structure and ground state.", "r²SCAN+U can choose the wrong magnetic order, or give one to a crystal that really has none."], "caution": "The crystal's structure or ground state is in some doubt; see the notes after the results.", "values": {"filled_shells": {"Au 5d": {"electrons_per_atom": 9.0, "centre_eV": -3.75, "lower_mark_eV": -6.9, "upper_mark_eV": -1.6}, "Cr 3d": {"electrons_per_atom": 3.9, "centre_eV": -5.07, "lower_mark_eV": -6.9, "upper_mark_eV": -2.3}, "O 2p": {"electrons_per_atom": 4.7, "centre_eV": -4.3, "lower_mark_eV": -6.9, "upper_mark_eV": -1.9}}, "shares_within_0.3_eV_of_the_valence_band_top_percent": {"Au 5d": 38, "O 2p": 33, "Cr 3d": 20, "the rest": 9}, "shares_within_0.3_eV_of_the_conduction_band_bottom_percent": {"O 2p": 36, "Au 5d": 29, "Cr 3d": 29, "the rest": 7}, "shares_of_the_highest_filled_state_percent": {"O 2p": 39, "Au 5d": 34, "Cr 3d": 20, "the rest": 7}, "shares_of_the_lowest_empty_state_percent": {"O 2p": 32, "Au 5d": 31, "Cr 3d": 29, "the rest": 8}}, "structure": {"cell": {"a": 4.864, "b": 7.319, "c": 5.204, "beta": 109.3}, "sites": [["Au", "2a", 0, 0, 0], ["Cr", "2e", 0.4028, 0.25, 0.6985], ["O", "2e", 0.364, 0.25, 0.3827], ["O", "2e", 0.7768, 0.25, 0.8964], ["O", "4f", 0.2561, 0.0619, 0.7706]], "relaxed_in": "r²SCAN+U (U = 1 eV on Cr)", "starting_structure": "a calculated one from the Alexandria database"}, "ground_state": {"method": "r²SCAN+U", "program": "our DFT code", "energy_above_hull_meV_per_atom": 86, "magnetic_order": "antiferromagnetic"}, "notes_on_the_results": {"notes": ["The remaining notes are on the crystal's structure and ground state.", "The crystal's relaxation began in space group Cmcm with 12 atoms in the primitive cell, and didn't keep that symmetry.", "Where a spin is spread over several atoms, as here, the gap in r²SCAN+U was mostly from a tenth to nearly all of HSE06's in our tests."]}, "run_times": {"this_property": ["Our DFT code, r²SCAN+U single point with density of states (24 atoms, 96 k-points, 528-point k-mesh for the density of states, spin-polarised): 1.8 min on 16 vCPUs (AMD EPYC)."]}}